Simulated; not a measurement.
{"formula": "K2AuAsS4", "space_group": "P2_1/m", "property": "effective masses", "method": {"name": "r²SCAN+rVV10 without spin–orbit coupling or phonons, as the bare bands' conductivity masses, averaged over each edge's carriers at 300 K", "program": "The DFT code and BoltzTraP2 26.3.1", "known_error": "In our tests against HSE06 with spin–orbit coupling, r²SCAN's mean masses were 8% off for the electrons of 12 semiconductors and 13% off for the holes of nine, which were mostly too light."}, "notes": ["A carrier's mass is the harmonic mean over directions.", "The distance to the next band is the least at one k-point, among the states within 0.1 eV of the edge.", "Spin–orbit coupling on its heavy atoms can change the masses markedly.", "Values are capped at 50 mₑ. A heavier mass is only rough, and the interpolation's noise can make it far too light.", "Coordinates of k are in the reciprocal axes of the conventional cell."], "caution": "The crystal's structure or ground state is in some doubt; see the notes after the results.", "structure": {"cell": {"a": 6.48, "b": 6.84, "c": 9.457, "beta": 91.64}, "sites": [["K", "2e", 0.1971, 0.25, 0.5352], ["K", "2e", 0.5486, 0.25, 0.1622], ["Au", "2a", 0, 0, 0], ["As", "2e", 0.7183, 0.25, 0.7195], ["S", "2e", 0.4368, 0.25, 0.8319], ["S", "2e", 0.6894, 0.25, 0.4935], ["S", "4f", 0.0985, 0.0159, 0.2349]], "relaxed_in": "r²SCAN+rVV10", "starting_structure": "a calculated one from the Materials Project"}, "values": {"electron_mass_mₑ": 0.41, "electron_masses_by_direction_mₑ": {"along b": 0.22, "at 11° from [101]": 0.66, "at 10° from [10−1]": 0.86}, "electron_density_of_states_mass_mₑ": 0.48, "effective_density_of_conduction_states_at_300_K_per_cm3": 8.3e+18, "conduction_bottom_at": "zone-boundary point k = (0.5, 0, −0.5)", "distance_to_the_next_conduction_band_eV": 0.99, "hole_mass_mₑ": 1.1, "hole_masses_by_direction_mₑ": {"along b": 0.43, "along a": 2.7, "along c": "over 50"}, "hole_density_of_states_mass_mₑ": 2.2, "effective_density_of_valence_states_at_300_K_per_cm3": 8.5e+19, "valence_top_at": "zone-boundary point k = (0.5, 0, −0.5)", "distance_to_the_next_valence_band_eV": 0.32}, "ground_state": {"method": "r²SCAN+rVV10", "program": "dft", "energy_above_hull_meV_per_atom": 0, "magnetic_order": "none"}, "notes_on_the_results": {"notes": ["Holes, whose edge lies at the zone-boundary point k = (0.5, 0, −0.5): 0.43 mₑ along b, 2.66 along a and 55 along c, with a harmonic mean of 1.10. Their density-of-states mass, with all bands and valleys, is 2.25 mₑ. At the edge's own wavevector, the next band lies 0.61 eV lower. Among the states within 0.1 eV of the edge, that vertical distance falls to about 0.32 eV.", "The remaining notes are on the crystal's structure and ground state.", "At its size, the gap in r²SCAN+rVV10 is typically 20 to 40% too narrow, by our tests, and can be under half the real one."]}, "run_times": {"this_property": ["r²SCAN+rVV10 single point with band energies, 6 runs (16 atoms, 24 k-points): from 9 s (bands at 44 k-points) to 26 s (bands at 257 k-points) on 16 vCPUs (AMD EPYC), summing to 2.0 min.", "BoltzTraP2, band interpolation and Boltzmann transport (16 atoms, 3 bands, 554 irreducible k-points): 15 s on 4 vCPUs (AMD EPYC).", "Together these used 33 vCPU-minutes."]}}